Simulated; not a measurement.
{"material": "Al0.67Sc0.33N with Ca on 8.33% of the cation sites and Si on 8.33% of the cation sites, stress-free", "wanted": "its permittivity, stiffness and piezoelectric constants", "series": ["Wurtzites with 4 Ca on cation sites and 4 Si on cation sites, in a cell of 48 formula units, stress-free: the host changes", "Al0.67Sc0.33N with 4 X on cation sites and 4 Si on cation sites, in a cell of 48 formula units, stress-free: the element X changes", "Al0.67Sc0.33N with 4 Ca on cation sites and 4 X on cation sites, in a cell of 48 formula units, stress-free: the element X changes", "Al0.67Sc0.33N with n Ca on cation sites and n Si on cation sites, in a cell of 48 formula units, stress-free: the number n changes"], "method": "Plane-wave PAW DFT in our DFT code, at 0 K, in a neutral periodic cell of 48 formula units, Al24Sc16Si4Ca4N48, with a smooth cutoff centred at 570 eV (510 in HSE06). Structures were searched with the learned potential PET-MAD, and relaxed on the forces of r²SCAN+rVV10. The cations are in one fixed quasi-random arrangement. The cell's a and c are relaxed, and it keeps its hexagonal shape. Values in r²SCAN, PBEsol, LDA and HSE06 are each relaxed again in that functional, on its own lattice. Gaps are between the last filled and the first empty level on four k-points that include Γ, after a search for lower electronic states. Optical permittivities and Born charges are by perturbation theory, on k-points that our DFT code refines. The ions' harmonic response, the stiffness and the Berry phases are by finite differences on the k-point (¼, ¼, ¼), and in HSE06 on those four points.", "definitions": "Permittivities are relative and at fixed strain, stiffnesses are at fixed field, and piezoelectric constants are the proper ones. All are those of one domain, with no part from moving walls, hopping defects or a change of phase. Axis 3 is c, from a cation to the anion that it bonds along c, and the tensors are averaged about it. d33f = e33/C33 and e31f = e31 − e33·C13/C33 are a clamped film's, kt² = e33²/(e33² + ε₀·ε33·C33), and the sound speed is the longitudinal one at open circuit. The effective polar frequency is that at which one vibration with all the Born charges' strength would give the ions' part of the permittivity. The shifts are means along axis 3, for a field or a strain along it, and linearity is tested only there. Coordinations are Hoppe's effective ones.", "known_errors": ["Mean errors of r²SCAN+rVV10 against measurements at room temperature, with marks that were set beforehand: undoped wurtzites' stiffness, 5% on 15 values (mark 10%); undoped wurtzites' piezoelectric constants, 17% on 6 values (mark 20%); undoped wurtzites' static permittivity, 8% on 5 values (mark 15%); AlScN's stiffness, 5% on 14 values (mark 10%) and 8% on 6 changes with doping (mark 50%); AlScN's piezoelectric constants e, 10% on 11 values (mark 20%) and 22% on 2 changes with doping (mark 50%); AlScN's piezoelectric constants d, 13% on 7 values (mark 30%); d33 in wurtzite alloys other than AlScN, 57% on 4 values (mark 30%), which misses; their gain in d33, 37% on 6 changes with doping (mark 50%); AlN alloys' coupling, 36% on 7 values (mark 30%) and 65% on 2 changes with doping (mark 50%), which misses; AlN alloys' sound speed, 6% on 5 values (mark 7%) and 20% on 3 changes with doping (mark 50%); AlN alloys' static permittivity, 19% on 8 values (mark 20%); wurtzites' optical permittivity, 12% on 11 values (mark 10%) and 37% on 5 changes with doping (mark 50%), which misses.", "For AlN and its alloys alone, the sizes were off by these amounts: static permittivity −35 to +15% (9 values); constants e −13 to +24% (14 values); constants d −22 to +28% (9 values); coupling −4 to +94% (7 values); stiffness −16 to +14% (19 values); optical permittivity −6 to −3% (3 values).", "Most alloys' measured values are films' or resonators', and laboratories differ by up to about half, so that error may not all be the method's. Strained films, GaN's piezoelectric constants and hosts other than AlN, GaN and ZnO weren't checked against measurements.", "Against denser k-meshes, in three alloys, the semilocal permittivities, stiffnesses and e33 moved by 0.2% at most, and the shears' e by under 2%.", "In 8 polar cells VASP, along our DFT code's patterns of shifts, differed on average by 12.6% in the ions' part of ε33, 1.2% in e33 and 0.3% in C33.", "In 12 nitride alloys, the standard deviation between two or three quasi-random arrangements was 0 to 8% in e33, 1 to 12% in d33f and 0 to 5% in ε33."], "phases": {"wurtzite": {"static_permittivity_33": {"r²SCAN+rVV10": 13.6, "r²SCAN": 13.51, "PBEsol": 15.06, "LDA": 15.09, "HSE06": 13.36}, "static_permittivity_11": {"r²SCAN+rVV10": 10.07, "r²SCAN": 10.12, "PBEsol": 10.66, "LDA": 10.48, "HSE06": 9.83}, "optical_permittivity_33": {"r²SCAN+rVV10": 5.29, "r²SCAN": 5.27, "PBEsol": 5.81, "LDA": 5.78, "HSE06": 5.0}, "optical_permittivity_11": {"r²SCAN+rVV10": 5.09, "r²SCAN": 5.07, "PBEsol": 5.55, "LDA": 5.53, "HSE06": 4.82}, "e33_C_per_m2": {"r²SCAN+rVV10": 2.43, "r²SCAN": 2.28, "PBEsol": 2.8, "LDA": 2.94, "HSE06": 2.38}, "e31_C_per_m2": {"r²SCAN+rVV10": -0.65, "r²SCAN": -0.61, "PBEsol": -0.65, "LDA": -0.71, "HSE06": -0.63}, "e15_C_per_m2": {"r²SCAN+rVV10": -0.26, "r²SCAN": -0.25, "PBEsol": -0.27, "LDA": -0.28, "HSE06": -0.25}, "d33_pm_per_V": {"r²SCAN+rVV10": 24.5, "r²SCAN": 21.4, "PBEsol": 37.9, "LDA": 41.5, "HSE06": 23.3}, "d31_pm_per_V": {"r²SCAN+rVV10": -9.0, "r²SCAN": -7.9, "PBEsol": -13.3, "LDA": -14.8, "HSE06": -8.5}, "d15_pm_per_V": {"r²SCAN+rVV10": -2.9, "r²SCAN": -2.7, "PBEsol": -3.1, "LDA": -3.0, "HSE06": -2.7}, "d33f_pm_per_V": {"r²SCAN+rVV10": 12.68, "r²SCAN": 11.54, "PBEsol": 17.4, "LDA": 17.62, "HSE06": 12.3}, "e31f_C_per_m2": {"r²SCAN+rVV10": -2.25, "r²SCAN": -2.04, "PBEsol": -2.81, "LDA": -3.08, "HSE06": -2.17}, "thickness_coupling_kt2_percent": {"r²SCAN+rVV10": 20.4, "r²SCAN": 18.0, "PBEsol": 26.7, "LDA": 28.0, "HSE06": 19.8}, "C33_GPa": {"r²SCAN+rVV10": 192, "r²SCAN": 198, "PBEsol": 161, "LDA": 167, "HSE06": 193}, "C11_GPa": {"r²SCAN+rVV10": 274, "r²SCAN": 273, "PBEsol": 261, "LDA": 274, "HSE06": 277}, "C12_GPa": {"r²SCAN+rVV10": 143, "r²SCAN": 139, "PBEsol": 141, "LDA": 151, "HSE06": 140}, "C13_GPa": {"r²SCAN+rVV10": 126, "r²SCAN": 123, "PBEsol": 124, "LDA": 135, "HSE06": 125}, "C44_GPa": {"r²SCAN+rVV10": 91, "r²SCAN": 91, "PBEsol": 87, "LDA": 93, "HSE06": 93}, "sound_speed_along_c_km_per_s": {"r²SCAN+rVV10": 8.47, "r²SCAN": 8.5, "PBEsol": 8.08, "LDA": 8.2, "HSE06": 8.49}, "gap_eV": {"r²SCAN+rVV10": 2.54, "r²SCAN": 2.56, "PBEsol": 2.21, "LDA": 2.19, "HSE06": 3.49}, "lattice_constants_A": {"r²SCAN+rVV10": [3.305, 5.039], "r²SCAN": [3.308, 5.059], "PBEsol": [3.31, 5.016], "LDA": [3.289, 4.943], "HSE06": [3.306, 5.045]}, "what_explains_them_in_r²SCAN+rVV10": {"c_over_a": 1.525, "mean_u": 0.3958, "least_and_most_buckling_of_a_column_A": [0.26, 0.69], "volume_per_cation_site_A3": 23.84, "density_g_per_cm3": 3.355, "by_element": {"Al": {"coordination": 3.9, "bond_A": 1.908, "bader_charge_e": 2.49, "born_charge_11_33_e": [2.67, 2.74], "shift_against_N_pm_per_MV_per_cm": 0.33, "shift_against_N_pm_per_percent_of_strain": 1.2}, "Sc": {"coordination": 3.9, "bond_A": 2.079, "bader_charge_e": 1.88, "born_charge_11_33_e": [2.99, 3.27], "shift_against_N_pm_per_MV_per_cm": 0.48, "shift_against_N_pm_per_percent_of_strain": 2.13}, "Si": {"coordination": 3.8, "bond_A": 1.788, "bader_charge_e": 3.1, "born_charge_11_33_e": [3.21, 3.34], "shift_against_N_pm_per_MV_per_cm": 0.19, "shift_against_N_pm_per_percent_of_strain": 0.63}, "Ca": {"coordination": 4.0, "bond_A": 2.257, "bader_charge_e": 1.42, "born_charge_11_33_e": [2.15, 2.18], "shift_against_N_pm_per_MV_per_cm": 0.23, "shift_against_N_pm_per_percent_of_strain": 1.39}, "N": {"coordination": 3.5, "bond_A": 1.937, "bader_charge_e": -2.25, "born_charge_11_33_e": [-2.78, -2.92]}}, "largest_shear_stress_that_the_held_shape_leaves_GPa": 0.8, "effective_polar_frequency_11_33_per_cm": [576, 467], "ions'_part_of_the_permittivity_33": {"linear": 8.31, "between fields of ±1 MV/cm": 8.3}, "with_the_ions_clamped": {"e33_C_per_m2": -0.52, "C33_GPa": 356}, "ions'_part_of_e33_C_per_m2": {"linear": 2.95, "between strains of ±0.5%": 2.98}}}}, "changes": {"from": "AlN with Sc on 33.3% of the cation sites, stress-free", "the wurtzite phase's static permittivity along c": {"r²SCAN+rVV10": 0.67, "r²SCAN": 0.62, "PBEsol": 1.15, "LDA": 1.33, "HSE06": 0.58, "methods_agree_on_the_sign": "yes"}, "the wurtzite phase's e33, in C/m²": {"r²SCAN+rVV10": -0.09, "r²SCAN": -0.13, "PBEsol": 0.11, "LDA": 0.09, "HSE06": -0.15, "methods_agree_on_the_sign": "no"}, "the wurtzite phase's d33 with its plane clamped, in pm/V": {"r²SCAN+rVV10": 0.62, "r²SCAN": 0.22, "PBEsol": 2.88, "LDA": 2.33, "HSE06": 0.13, "methods_agree_on_the_sign": "yes"}, "the wurtzite phase's thickness coupling kt², in %": {"r²SCAN+rVV10": -0.6, "r²SCAN": -1.3, "PBEsol": 2.7, "LDA": 1.6, "HSE06": -1.6, "methods_agree_on_the_sign": "no"}, "the wurtzite phase's C33, in GPa": {"r²SCAN+rVV10": -17, "r²SCAN": -15, "PBEsol": -24, "LDA": -20, "HSE06": -15, "methods_agree_on_the_sign": "yes"}}, "r²SCAN+rVV10_structure_of_the_wurtzite_phase": {"cell_A": [[9.916, 0.0, 0.0], [0.0, 11.45, 0.0], [0.0, 0.0, 10.079]], "fractional_positions": {"Al": "0.0037 0.0102 0.0026; 0.1657 0.2389 0.9973; 0.0000 0.1604 0.2495; 0.0012 0.0111 0.5009; 0.9934 0.1686 0.7527; 0.1606 0.9265 0.2552; 0.9970 0.4881 0.5167; 0.9975 0.6682 0.7522; 0.1623 0.9242 0.7532; 0.3299 0.1707 0.2607; 0.5017 0.4118 0.2653; 0.5083 0.2564 0.4981; 0.3354 0.4927 0.0027; 0.4969 0.7515 0.9966; 0.5039 0.9171 0.2547; 0.5079 0.7421 0.5043; 0.5050 0.9119 0.7527; 0.8392 0.2403 0.0001; 0.6663 0.1678 0.2530; 0.8324 0.2564 0.5041; 0.6714 0.1662 0.7574; 0.8359 0.9304 0.2508; 0.6741 0.5017 0.5037; 0.8390 0.9259 0.7591", "Sc": "0.1606 0.4012 0.2428; 0.0016 0.4883 0.9820; 0.1688 0.7565 0.9868; 0.1662 0.7559 0.5096; 0.3280 0.9988 0.0109; 0.4943 0.2514 0.0028; 0.3338 0.9964 0.4797; 0.3330 0.1597 0.7337; 0.4998 0.4134 0.7311; 0.3398 0.6752 0.2459; 0.3187 0.4945 0.4893; 0.3365 0.6631 0.7458; 0.6654 0.0005 0.9896; 0.8271 0.4026 0.2570; 0.8356 0.7623 0.9927; 0.6617 0.6675 0.2470", "Si": "0.1548 0.2538 0.5051; 0.1616 0.4062 0.7570; 0.8388 0.4082 0.7551; 0.6787 0.6778 0.7613", "Ca": "0.0020 0.6647 0.2505; 0.6655 0.0084 0.4980; 0.6645 0.4974 0.9874; 0.8344 0.7572 0.4956", "N": "0.0038 0.0056 0.1899; 0.1661 0.2287 0.1860; 0.0086 0.1774 0.4483; 0.1420 0.3959 0.4513; 0.0002 0.0095 0.6921; 0.1463 0.2610 0.6856; 0.0026 0.1687 0.9391; 0.1798 0.3986 0.9318; 0.9936 0.4783 0.1801; 0.1816 0.7750 0.1925; 0.0199 0.6409 0.4819; 0.1513 0.9282 0.4417; 0.0008 0.4804 0.7157; 0.1578 0.7582 0.7223; 0.0001 0.6612 0.9408; 0.1543 0.9323 0.9373; 0.3360 0.0083 0.2276; 0.4935 0.2495 0.2156; 0.3162 0.1922 0.4597; 0.5083 0.4176 0.4678; 0.3359 0.9813 0.6930; 0.5158 0.2375 0.6865; 0.3231 0.1657 0.9375; 0.4747 0.4118 0.9270; 0.3407 0.4889 0.2009; 0.5009 0.7663 0.1801; 0.3425 0.6685 0.4675; 0.4933 0.8916 0.4371; 0.2981 0.4839 0.6955; 0.5306 0.7450 0.6948; 0.3443 0.6531 0.9536; 0.4878 0.9053 0.9369; 0.6602 0.0073 0.2060; 0.8359 0.2294 0.1878; 0.6718 0.1982 0.4353; 0.8354 0.4175 0.4670; 0.6695 0.0007 0.7300; 0.8327 0.2571 0.6944; 0.6749 0.1770 0.9422; 0.8415 0.3894 0.9225; 0.6552 0.4871 0.2111; 0.8210 0.7732 0.1976; 0.6496 0.6517 0.4478; 0.8569 0.9415 0.4310; 0.6993 0.5121 0.7083; 0.8309 0.7531 0.7286; 0.6556 0.6860 0.9304; 0.8512 0.9352 0.9429"}}, "run_times": ["one phase's search with PET-MAD, and its r²SCAN+rVV10 relaxations in our DFT code, 2 runs (96 atoms): 270 to 284 s each on 8 vCPUs (Intel Xeon).", "r²SCAN+rVV10 relaxations and responses to fields and strains, for 1 phase, in our DFT code (96 atoms): 1,317 s on 16 vCPUs (Intel Xeon).", "the phases relaxed again in r²SCAN, in our DFT code, with steps from PET-MAD (96 atoms): 36 s on 8 vCPUs (AMD EPYC).", "r²SCAN relaxations and responses to fields and strains, for 1 phase, in our DFT code (96 atoms): 1,039 s on 16 vCPUs (AMD EPYC).", "the phases relaxed again in PBEsol, in our DFT code, with steps from PET-MAD (96 atoms): 39 s on 8 vCPUs (Intel Xeon).", "PBEsol relaxations and responses to fields and strains, for 1 phase, in our DFT code (96 atoms): 672 s on 16 vCPUs (AMD EPYC).", "the phases relaxed again in LDA, in our DFT code, with steps from PET-MAD (96 atoms): 52 s on 8 vCPUs (AMD EPYC).", "LDA relaxations and responses to fields and strains, for 1 phase, in our DFT code (96 atoms): 587 s on 16 vCPUs (Intel Xeon).", "HSE06 relaxations and responses to fields and strains, for 1 phase, in our DFT code (96 atoms): 12,424 s on 16 vCPUs (Intel Xeon)."]}